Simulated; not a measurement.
{"formula": "CuNO3", "space_group": "R-3c", "property": "band gap", "method": {"name": "HSE06, without phonons or spin–orbit coupling, but for the values that name the coupling", "program": "dft", "known_error": "In our tests on 80 compounds of Cu or Ag, HSE06 missed the measured gap by 0.35 eV on average, and was usually too narrow."}, "notes": ["HSE06's band edges were sought on its k-mesh, at points where the ground state's bands lie at or near their edges, and where its own levels pointed to a narrower gap. So a place that symmetry doesn't fix is usually taken from those bands, and is only rough.", "Coordinates of k are in the reciprocal axes of the conventional cell.", "The remaining notes are on the crystal's structure and ground state.", "r²SCAN binds monovalent Cu in oxides too weakly against divalent Cu and the metal, by about 0.1 eV for each Cu atom in our test against measurement. So it makes Cu₂O unstable against CuO and Cu, though the real one is stable."], "values": {"band_gap_eV": 1.58, "gap_type": "indirect", "valence_top_at": "Γ", "conduction_bottom_at": "near k = (0, 0, 1.36)", "least_direct_gap_eV": 1.63, "least_direct_gap_at": "Γ", "band_gap_with_spin_orbit_eV": 1.56}, "structure": {"cell": {"a": 4.684, "c": 15.66}, "sites": [["Cu", "6b", 0, 0, 0], ["N", "6a", 0, 0, 0.25], ["O", "18e", 0.2713, 0, 0.25]], "relaxed_in": "r²SCAN", "starting_structure": "a calculated one from the Open Quantum Materials Database"}, "ground_state": {"method": "r²SCAN", "program": "dft", "energy_above_hull_meV_per_atom": 164, "band_gap_eV": 0.49, "magnetic_order": "none"}, "notes_on_the_results": {"notes": ["The gap with spin–orbit coupling is HSE06's, less the 0.02 eV that the coupling takes from the gap in r²SCAN on this structure."]}, "run_times": {"this_property": ["HSE06 single point with band energies (10 atoms, 196 k-points, bands at 3 k-points): 19 s on 16 vCPUs (AMD EPYC).", "r²SCAN+SOC single point with band energies (10 atoms, 196 k-points, with a search for the band edges over many further k-points): 8 s on 16 vCPUs (AMD EPYC).", "Together these used 7.2 vCPU-minutes.", "Of these, the runs added for a study of the band edges with spin–orbit coupling (methods run: r²SCAN+SOC) used 2.1 vCPU-minutes.", "A calculation may also rest on runs that weren't added for it."]}}